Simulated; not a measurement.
{"material": "Re(0001) on Sr₂TiO₄(001) (K₂NiF₄ structure)", "family": "metal films on oxides and halides", "design": {"metal": "Re(0001)", "substrate": "Sr2TiO4(001)"}, "interface": "Re(0001) on Sr₂TiO₄(001) (K₂NiF₄ structure)", "metal_structure": "hcp", "model": "A clean film on a clean face, at 0 K. It is strained to a common cell with at least six of its atoms to a layer, and never to a smaller one or a multiple of that, even where the two lattices match, so it usually meets the face at many different sites. The work of adhesion is the work to part them, or twice the metal's surface energy if that is less. The contact angle follows from it by the Young–Dupré equation.", "method": "r²SCAN+rVV10 with PAW at 450 eV, in the DFT code. The learned potential PET-MAD searched for the face's reconstruction and the film's placing, and DFT relaxed the lowest that it found, with the ceramic's lower half held and the film's outer layers rigid. There is no dipole correction. Each material's crystal and surface energy, and an insulator's band edges, were calculated once beforehand, and aren't among this design's timed runs.", "check_against_measurements": {"summary": "The work of adhesion was compared with published wetting, mostly read at second hand (Harding 1970, Ogino 1973, Li 1992, Gladkikh 2015, and others). Nearly all is of liquid drops, whose works were divided by 0.78, the median ratio of the liquids' measured tensions to the calculated surface energies. On 46 pairs, changes were 0.73 J/m² off, against 0.84 for predicting none, but changes of substrate alone were no better than predicting none, and Fe, Co and Ni on silica came out about 1 J/m² too low. So the least change is supported only for a change of metal. A single contact angle, fitted to all pairs, does better, at 0.60. Pairs that reacted in the laboratory were left out, though some are allowed here, such as Ti on MgO. The angle was not scored, and the height and the barrier are unchecked. Three pairs that were found later, on Y₂O₃ and BaTiO₃, were missed by 0.4 to 0.6 J/m², and leave those figures nearly as they are. Only 16 of the listed crystals were compared, so the rest are unchecked, as are films of Sb, Bi and compounds.", "properties": {"work of adhesion": {"bar": "missed, with an error in a change of 0.73 J/m² where at most 0.45 was allowed, and 73% of signs right where 80% were needed", "least_change_taken_as_resolved": "0.8 J/m²"}}, "failed": {"a work of adhesion's change between two substrates": "an error in a change of 0.68 J/m², against a bar of 0.45 and 0.60 for predicting no change"}}, "warnings": ["A barrier below about 1 eV may be no barrier at all, since r²SCAN's Fermi level stops near its own conduction edge, which lies up to 0.8 eV below HSE06's.", "There is no Hubbard U, and no spin unless the metal is a magnet, so electrons that pass to the oxide's cations are poorly described."], "caution": "Some of these results are doubtful; see the notes after them.", "work_of_adhesion_J_per_m2": 1.33, "work_to_part_J_per_m2": 1.33, "work_to_part_before_sides_relax_J_per_m2": 2.62, "work_to_part_by_PET_MAD_J_per_m2": 0.98, "given_back_as_sides_relax_J_per_m2": {"film": 0.73, "ceramic": 0.56}, "contact_angle_degrees": 126, "metal_surface_energy_J_per_m2": 3.21, "ceramic_surface_energy_mean_of_both_faces_J_per_m2": 0.91, "first_layer_above_highest_ceramic_atom_angstrom": 2.48, "first_layer_to_nearest_ceramic_atom": {"Re–O": {"least_angstrom": 1.86, "mean_angstrom": 3.33, "film_atoms": 12, "film_atoms_near_the_least": 2, "near_means_within_angstrom": 0.35}, "Re–Sr": {"least_angstrom": 3.24, "mean_angstrom": 3.51, "film_atoms": 12, "film_atoms_near_the_least": 6, "near_means_within_angstrom": 0.35}, "Re–Ti": {"least_angstrom": 4.63, "mean_angstrom": 5.27, "film_atoms": 12, "film_atoms_near_the_least": 2, "near_means_within_angstrom": 0.35}}, "in_the_top_angstrom_of_a_cell_of_the_bare_face": "1 O and 1 Sr", "area_angstrom2": 75.1, "film_principal_strains": [-0.0045, -0.0421], "angle_as_laid_between_film_shortest_in_plane_bond_and_face_shortest_repeat_degrees": 14.0, "k_mesh": [5, 2, 1], "electron_barrier_with_HSE06_edges_eV": 0.2, "ceramic_HSE06_gap_on_its_mesh_eV": 3.54, "barrier_range_over_the_middle_atoms_eV": 1.51, "barrier_definition": "The bulk's HSE06 conduction edge, lined up on the electrostatic potential at the slab's middle atoms, less the slab's r²SCAN+rVV10 Fermi level. The range is the span of those atoms' line-ups. That span is between single sites of a thin, relaxed slab, and isn't the mean's error. In 173 test designs the innermost atoms alone moved the mean by at most about 0.25 eV.", "bulk_HSE06_and_r2SCAN_edges_seconds_on_16_CPUs": 85, "crystals": ["Sr₂TiO₄ is indexed in I4/mmm, with a = 3.875 Å, c = 12.558 Å, as DFT relaxed it. It started from the Crystallography Open Database's entry 1517788, which PET-MAD relaxed first."], "structure_relaxed_by_PET_MAD": {"cell_angstrom": [[3.875, 3.875, 0.0], [-7.75, 11.625, 0.0], [0.0, 0.0, 31.147]], "elements": ["O", "O", "O", "O", "O", "Sr", "Sr", "Sr", "Sr", "Sr", "Ti", "Ti", "Ti", "Ti", "Ti", "O", "O", "O", "O", "O", "O", "O", "O", "O", "O", "Sr", "Sr", "Sr", "Sr", "Sr", "O", "O", "O", "O", "O", "O", "O", "O", "O", "O", "Sr", "Sr", "Sr", "Sr", "Sr", "Ti", "Ti", "Ti", "Ti", "Ti", "O", "O", "O", "O", "O", "O", "O", "O", "O", "O", "Sr", "Sr", "Sr", "Sr", "Sr", "O", "O", "O", "O", "O", "Re", "Re", "Re", "Re", "Re", "Re", "Re", "Re", "Re", "Re", "Re", "Re", "Re", "Re", "Re", "Re", "Re", "Re", "Re", "Re", "Re", "Re", "Re", "Re", "Re", "Re", "Re", "Re", "Re", "Re", "Re", "Re", "Re", "Re", "Re", "Re", "Re", "Re", "Re", "Re", "Re", "Re", "Re", "Re", "Re", "Re", "Re", "Re"], "positions_angstrom": [[-3.874, 7.753, 5.5], [-3.874, 11.628, 5.5], [0.001, 0.003, 5.5], [0.001, 3.878, 5.5], [0.001, 7.753, 5.5], [-1.941, 9.684, 5.659], [-5.816, 9.684, 5.659], [-5.816, 13.558, 5.659], [1.934, 5.809, 5.659], [-1.941, 5.809, 5.659], [-3.876, 7.748, 7.447], [-3.876, 11.623, 7.447], [-3.876, 15.498, 7.447], [-0.001, 3.873, 7.447], [-0.001, 7.748, 7.447], [-1.939, 7.747, 7.456], [-1.939, 11.622, 7.456], [-5.814, 11.622, 7.456], [1.936, 3.872, 7.456], [-1.939, 3.872, 7.456], [-3.879, 9.686, 7.457], [-3.879, 13.561, 7.457], [-0.004, 1.936, 7.457], [-0.004, 5.811, 7.457], [-0.004, 9.686, 7.457], [-1.938, 9.687, 9.307], [-5.812, 9.687, 9.307], [1.938, 1.938, 9.307], [1.938, 5.812, 9.307], [-1.938, 5.812, 9.307], [-3.875, 7.75, 9.466], [-3.875, 11.625, 9.466], [0.0, 0.0, 9.466], [0.0, 3.875, 9.466], [0.0, 7.75, 9.466], [-1.904, 9.647, 11.796], [-5.802, 9.676, 11.809], [1.896, 1.975, 11.803], [2.034, 5.71, 11.82], [-2.019, 5.894, 11.812], [-3.853, 7.724, 11.946], [-3.868, 11.616, 11.947], [-0.016, 0.014, 11.948], [-0.056, 3.929, 11.946], [0.063, 7.683, 11.949], [-1.92, 9.666, 13.615], [-5.807, 9.68, 13.848], [1.93, 1.943, 13.622], [1.936, 5.81, 13.895], [-1.925, 5.796, 13.882], [-3.826, 9.682, 13.831], [-3.91, 13.553, 13.821], [0.068, 1.913, 13.985], [0.006, 5.801, 13.719], [-0.054, 9.691, 13.955], [-1.943, 7.8, 13.959], [-1.931, 11.574, 13.827], [-5.801, 11.658, 13.825], [1.959, 3.806, 13.986], [-1.928, 3.866, 13.712], [-3.896, 7.76, 15.759], [-3.855, 11.604, 15.658], [3.926, 3.824, 15.765], [-0.034, 3.906, 15.785], [0.027, 7.719, 15.786], [-2.112, 9.867, 16.385], [-5.812, 9.675, 15.675], [-5.57, 13.311, 16.406], [1.846, 5.905, 15.713], [-1.862, 5.723, 15.704], [-5.464, 22.904, 18.999], [-7.401, 20.964, 18.998], [-4.802, 20.298, 18.951], [-6.754, 18.374, 18.948], [-4.146, 17.695, 18.992], [-1.629, 17.121, 18.263], [-6.071, 15.771, 18.993], [-3.509, 15.129, 18.977], [-0.907, 14.502, 18.977], [-2.872, 12.539, 18.975], [-8.048, 23.544, 18.965], [-9.93, 21.551, 18.246], [-6.942, 22.44, 21.174], [-8.891, 20.515, 21.153], [-6.296, 19.849, 21.159], [-4.352, 21.793, 21.158], [-5.642, 17.264, 21.168], [-3.037, 16.621, 21.151], [-3.715, 19.212, 21.157], [-4.998, 14.659, 21.148], [-2.404, 14.028, 21.167], [-0.495, 15.994, 21.119], [-9.531, 23.058, 21.131], [-7.562, 25.029, 21.133], [-5.44, 22.873, 23.422], [-7.377, 20.935, 23.422], [-4.794, 20.289, 23.422], [-6.731, 18.352, 23.422], [-4.148, 17.706, 23.422], [-1.565, 17.06, 23.422], [-6.086, 15.768, 23.422], [-3.502, 15.123, 23.422], [-0.919, 14.477, 23.422], [-2.856, 12.539, 23.422], [-8.023, 23.518, 23.422], [-9.96, 21.581, 23.422], [-6.947, 22.442, 25.647], [-8.884, 20.504, 25.647], [-6.301, 19.859, 25.647], [-4.363, 21.796, 25.647], [-5.655, 17.275, 25.647], [-3.072, 16.63, 25.647], [-3.717, 19.213, 25.647], [-5.009, 14.692, 25.647], [-2.426, 14.046, 25.647], [-0.488, 15.984, 25.647], [-9.53, 23.088, 25.647], [-7.592, 25.025, 25.647]]}, "structure_relaxed_by_DFT": {"cell_angstrom": [[3.875, 3.875, 0.0], [-7.75, 11.625, 0.0], [0.0, 0.0, 31.147]], "elements": ["O", "O", "O", "O", "O", "Sr", "Sr", "Sr", "Sr", "Sr", "Ti", "Ti", "Ti", "Ti", "Ti", "O", "O", "O", "O", "O", "O", "O", "O", "O", "O", "Sr", "Sr", "Sr", "Sr", "Sr", "O", "O", "O", "O", "O", "O", "O", "O", "O", "O", "Sr", "Sr", "Sr", "Sr", "Sr", "Ti", "Ti", "Ti", "Ti", "Ti", "O", "O", "O", "O", "O", "O", "O", "O", "O", "O", "Sr", "Sr", "Sr", "Sr", "Sr", "O", "O", "O", "O", "O", "Re", "Re", "Re", "Re", "Re", "Re", "Re", "Re", "Re", "Re", "Re", "Re", "Re", "Re", "Re", "Re", "Re", "Re", "Re", "Re", "Re", "Re", "Re", "Re", "Re", "Re", "Re", "Re", "Re", "Re", "Re", "Re", "Re", "Re", "Re", "Re", "Re", "Re", "Re", "Re", "Re", "Re", "Re", "Re", "Re", "Re", "Re", "Re"], "positions_angstrom": [[-3.874, 7.753, 5.5], [-3.874, 11.628, 5.5], [0.001, 0.003, 5.5], [0.001, 3.878, 5.5], [0.001, 7.753, 5.5], [-1.941, 9.684, 5.659], [-5.816, 9.684, 5.659], [-5.816, 13.558, 5.659], [1.934, 5.809, 5.659], [-1.941, 5.809, 5.659], [-3.876, 7.748, 7.447], [-3.876, 11.623, 7.447], [-3.876, 15.498, 7.447], [-0.001, 3.873, 7.447], [-0.001, 7.748, 7.447], [-1.939, 7.747, 7.456], [-1.939, 11.622, 7.456], [-5.814, 11.622, 7.456], [1.936, 3.872, 7.456], [-1.939, 3.872, 7.456], [-3.879, 9.686, 7.457], [-3.879, 13.561, 7.457], [-0.004, 1.936, 7.457], [-0.004, 5.811, 7.457], [-0.004, 9.686, 7.457], [-1.938, 9.687, 9.307], [-5.812, 9.687, 9.307], [1.938, 1.938, 9.307], [1.938, 5.812, 9.307], [-1.938, 5.812, 9.307], [-3.875, 7.75, 9.466], [-3.875, 11.625, 9.466], [0.0, 0.0, 9.466], [0.0, 3.875, 9.466], [0.0, 7.75, 9.466], [-1.892, 9.641, 11.759], [-5.806, 9.681, 11.769], [1.897, 1.978, 11.766], [2.025, 5.725, 11.788], [-2.014, 5.888, 11.784], [-3.845, 7.719, 11.93], [-3.871, 11.62, 11.931], [-0.023, 0.022, 11.934], [-0.051, 3.926, 11.942], [0.063, 7.687, 11.942], [-1.918, 9.668, 13.584], [-5.804, 9.679, 13.806], [1.932, 1.943, 13.592], [1.936, 5.813, 13.871], [-1.926, 5.801, 13.861], [-3.827, 9.682, 13.783], [-3.909, 13.553, 13.784], [0.062, 1.919, 13.934], [0.005, 5.805, 13.71], [-0.05, 9.691, 13.917], [-1.942, 7.799, 13.916], [-1.933, 11.576, 13.784], [-5.804, 11.659, 13.784], [1.955, 3.812, 13.933], [-1.93, 3.87, 13.71], [-3.904, 7.778, 15.711], [-3.852, 11.601, 15.631], [3.934, 3.815, 15.702], [-0.042, 3.916, 15.75], [0.034, 7.715, 15.758], [-2.123, 9.872, 16.355], [-5.803, 9.678, 15.624], [-5.584, 13.334, 16.344], [1.858, 5.892, 15.694], [-1.866, 5.741, 15.688], [-5.503, 22.925, 18.986], [-7.431, 21.001, 18.987], [-4.802, 20.298, 18.985], [-6.763, 18.385, 18.962], [-4.147, 17.68, 18.956], [-1.602, 17.099, 18.194], [-6.062, 15.769, 18.956], [-3.524, 15.143, 18.93], [-0.953, 14.506, 18.98], [-2.882, 12.568, 18.979], [-8.071, 23.574, 18.926], [-9.98, 21.603, 18.222], [-6.95, 22.447, 21.147], [-8.897, 20.518, 21.067], [-6.306, 19.857, 21.093], [-4.361, 21.802, 21.092], [-5.64, 17.261, 21.094], [-3.026, 16.617, 21.052], [-3.713, 19.208, 21.102], [-4.997, 14.647, 21.052], [-2.393, 14.013, 21.167], [-0.502, 16.0, 21.094], [-9.538, 23.047, 21.059], [-7.55, 25.037, 21.06], [-5.446, 22.882, 23.402], [-7.383, 20.945, 23.402], [-4.8, 20.299, 23.402], [-6.738, 18.362, 23.402], [-4.154, 17.716, 23.402], [-1.571, 17.07, 23.402], [-6.092, 15.778, 23.402], [-3.508, 15.132, 23.402], [-0.925, 14.487, 23.402], [-2.862, 12.549, 23.402], [-8.029, 23.528, 23.402], [-9.967, 21.591, 23.402], [-6.953, 22.452, 25.627], [-8.89, 20.514, 25.627], [-6.307, 19.868, 25.627], [-4.369, 21.806, 25.627], [-5.661, 17.285, 25.627], [-3.078, 16.639, 25.627], [-3.724, 19.223, 25.627], [-5.015, 14.702, 25.627], [-2.432, 14.056, 25.627], [-0.494, 15.994, 25.627], [-9.536, 23.098, 25.627], [-7.598, 25.035, 25.627]]}, "notes_on_the_results": {"warnings": ["This interface has reacted: the film has pulled 2 O out of place, breaking each one's shortest bond to the ceramic. So these works are not those of an intact interface.", "The ceramic's top, from which the height is taken, is at its highest O, and 0.63 Å above the bare face's. Of the atoms in its outer 1 Å, 2 of 5 O have risen by 0.62 to 0.63 Å and 4 of 5 Sr have risen by 0.15 to 0.20 Å. The rest have kept their heights within 0.1 Å."]}, "run_times": ["search of a film's placings with PET-MAD (118 atoms): 83 s on 16 vCPUs (AMD EPYC).", "r²SCAN+rVV10 relaxation of a slab, 5 runs (48 to 118 atoms): 70 to 834 s each on 16 vCPUs (AMD EPYC, Intel Xeon).", "r²SCAN+rVV10 levels of a slab (118 atoms): 134 s on 16 vCPUs (Intel Xeon)."]}